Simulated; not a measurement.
{"formula": "La2Mn3CuGe4", "space_group": "P-4m2", "property": "plasma frequency and Fermi velocity", "method": {"name": "r²SCAN", "program": "The DFT code and BoltzTraP2 26.3.1", "known_error": "In our tests on 28 metals, its plasma frequencies missed the measured ones by 13% in the median and were mostly too high, most of all in the magnets Fe and FeSn, at 1.7 and 2.6 times the measured."}, "notes": ["BoltzTraP2 interpolated the bands from 720 irreducible k-points. The sums over the Fermi surface are at 300 K, without spin–orbit coupling, averaged over magnetic domains. The plasma frequency is Drude's, unscreened. All electrons are taken to have one mean free path λ, which isn't calculated. Correlations that make electrons heavier are left out.", "These are the figures of the magnetic order that is given, and can change much with that order.", "The remaining notes are on the crystal's structure and ground state.", "r²SCAN can give a metal moments that are too large, or that the real one lacks, and can choose the wrong order."], "caution": "The crystal's structure or ground state is in some doubt; see the notes after the results.", "values": {"plasma_frequency_eV": 1.71, "rms_fermi_velocity_1e5_m_per_s": 1.9, "resistivity_times_mean_free_path_1e-16_ohm_m2": 38.0, "lowest_plasma_frequency_eV": 1.29, "highest_plasma_frequency_eV": 1.88, "resistivity_times_mean_free_path_along_best_axis_1e-16_ohm_m2": 32.2, "resistivity_times_mean_free_path_along_worst_axis_1e-16_ohm_m2": 59.6}, "structure": {"cell": {"a": 4.229, "c": 10.821}, "sites": [["La", "2g", 0, 0.5, 0.2557], ["Mn", "1a", 0, 0, 0], ["Mn", "1b", 0.5, 0.5, 0], ["Mn", "1c", 0.5, 0.5, 0.5], ["Cu", "1d", 0, 0, 0.5], ["Ge", "2g", 0, 0.5, 0.6233], ["Ge", "2g", 0, 0.5, 0.8665]], "relaxed_in": "r²SCAN", "starting_structure": "a calculated one from the Materials Project"}, "ground_state": {"method": "r²SCAN", "program": "dft", "energy_above_hull_meV_per_atom": 15, "magnetic_order": "antiferromagnetic", "kind_of_order_is_decided_in_this_method": false}, "notes_on_the_results": {"notes": ["The plasma frequency is 1.88 eV in the ab plane and 1.29 along c, with a root mean square of 1.71. On their own k-mesh, these sums have 0.60 states per eV and atom at the Fermi level.", "The resistivity times λ is 32.2 × 10⁻¹⁶ Ω m² in the ab plane and 59.6 along c, with a harmonic mean of 38.0.", "The remaining notes are on the crystal's structure and ground state.", "The magnetic order is undecided, since the lowest states are too close to rank with confidence.", "In its magnetic order, a distortion shifts atoms by up to 0.04 Å, which is averaged out in the structure that is given."]}, "run_times": {"this_property": ["r²SCAN single point with band energies, 8 runs (20 atoms, 288 k-points, spin-polarised): from 96 s (bands at 55 k-points) to 5.6 min (bands at 320 k-points) on 16 vCPUs (AMD EPYC), summing to 35 min.", "BoltzTraP2, band interpolation and Boltzmann transport, 4 runs (20 atoms, 20 bands): from 5 s (55 irreducible k-points) to 8 s (720 irreducible k-points) on 4 vCPUs (AMD EPYC), summing to 25 s.", "Together these used 9.2 vCPU-hours."]}}